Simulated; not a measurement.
{"formula": "Ba3GdInS6", "space_group": "R-3c", "property": "orbital make-up of the electronic states", "method": {"name": "r²SCAN+rVV10, with Löwdin's projections of the states", "program": "our DFT code", "known_error": "In our tests on 61 crystals, our DFT code and VASP agreed within 0.05 eV on a centre and 1 point on a share nine times in ten, but another choice of orbitals often changes a share by 10 to 60% of itself, and typically moves a centre by 0.1 eV, or by 0.3 for an early metal's d and 0.7 for a metal's p."}, "notes": ["Our DFT code projects the states on free atoms' orbitals, made orthogonal by Löwdin's method, and our own script averages over energy, so counts and shares are approximate.", "A shell's centre is the mean energy of the middle 80% of its filled states, over all its element's atoms, and its marks are the means around their 10% and 90% points. Its count includes its share of the bonds, so a formally empty shell has one too.", "r²SCAN puts Gd's filled 4f states about 3 eV too high, and its empty ones too low.", "Energies are from the valence-band top, and states are counted down to −12 eV, or −17 for Ba 5p, Gd 5d, In 5s, In 5p and S 3p. A shell may have gaps between its marks, so its centre is a mean and needn't be a level. Weight in a distant band can pull a mark far out, and the centre too.", "The shares of the highest filled and the lowest empty state are means over any states that are degenerate with them. Those within 0.3 eV can differ, since a flatter band nearby can outweigh that state.", "The rest of the states lies in shells that aren't named, such as most elements' outer s, or in no orbital, as between the atoms. Most metals' empty p shells aren't projected on, so their neighbours' counts and shares take in part of that weight.", "The empty d shell of Ba is projected on for the shares, and not for the counts.", "The d shells of Ba and Gd are wide enough to take in part of the neighbours' states, so their weight in the filled states can be too high.", "These states are calculated without spin–orbit coupling, which would split Ba 5p, Gd 4f and In 5p.", "The remaining notes are on the crystal's structure and ground state.", "The gap in r²SCAN+rVV10 is typically 20 to 30% too narrow, by our tests.", "r²SCAN+rVV10 can choose the wrong magnetic order, or give one to a crystal that really has none."], "caution": "The crystal's structure or ground state is in some doubt; see the notes after the results.", "structure": {"cell": {"a": 12.107, "c": 13.84}, "sites": [["Ba", "18e", 0.3805, 0, 0.25], ["Gd", "6a", 0, 0, 0.25], ["In", "6b", 0, 0, 0], ["S", "36f", 0.0274, 0.1841, 0.3836]], "relaxed_in": "r²SCAN+rVV10", "starting_structure": "a measured one from the Crystallography Open Database"}, "values": {"filled_shells": {"Ba 5p": {"electrons_per_atom": 6.0, "centre_eV": -11.77, "lower_mark_eV": -12.5, "upper_mark_eV": -10.6}, "Gd 5d": {"electrons_per_atom": 1.8, "centre_eV": null, "lower_mark_eV": null, "upper_mark_eV": -0.8}, "Gd 4f": {"electrons_per_atom": 7.1, "centre_eV": -3.9, "lower_mark_eV": -3.9, "upper_mark_eV": -3.8}, "In 5s": {"electrons_per_atom": 0.9, "centre_eV": -5.96, "lower_mark_eV": -12.3, "upper_mark_eV": -4.5}, "In 5p": {"electrons_per_atom": 1.7, "centre_eV": null, "lower_mark_eV": null, "upper_mark_eV": -1.8}, "S 3p": {"electrons_per_atom": 5.1, "centre_eV": -1.38, "lower_mark_eV": -3.1, "upper_mark_eV": -0.3}}, "shares_within_0.3_eV_of_the_valence_band_top_percent": {"S 3p": 91, "Ba 5d": 4, "Gd 5d": 1, "Gd 4f": 1, "the rest": 3}, "shares_within_0.3_eV_of_the_conduction_band_bottom_percent": {"Gd 4f": 49, "Ba 5d": 19, "Gd 5d": 14, "In 5s": 7, "S 3p": 5, "the rest": 6}, "shares_of_the_highest_filled_state_percent": {"S 3p": 94, "Ba 5d": 2, "the rest": 3}, "shares_of_the_lowest_empty_state_percent": {"In 5s": 40, "Gd 5d": 14, "S 3p": 9, "Ba 5d": 6, "the rest": 31}, "other_spins_edge_below_the_valence_band_top_eV": 0.01, "other_spins_edge_above_the_conduction_band_bottom_eV": 0.05, "top_and_bottom_have_opposite_spins": false}, "ground_state": {"method": "r²SCAN+rVV10", "program": "our DFT code", "energy_above_hull_meV_per_atom": 0, "magnetic_order": "ferromagnetic", "kind_of_order_is_decided_in_this_method": false}, "notes_on_the_results": {"notes": ["Part of Gd 5d lies far down, among the s bands, which pull its lower mark down to −11.2 eV, and can pull its centre too, which comes out at −3.12 eV, so neither is given as a value.", "Part of In 5p lies far down, among the s bands, which pull its lower mark down to −12.4 eV, and can pull its centre too, which comes out at −6.01 eV, so neither is given as a value.", "The highest energy at which Ba 5p holds most of the states is −11.20 eV, with no empty range between that and the next filled states.", "The remaining notes are on the crystal's structure and ground state.", "The magnetic order is undecided, since the lowest states are too close to rank with confidence."]}, "run_times": {"this_property": ["Our DFT code, r²SCAN+rVV10 single point with density of states, 2 runs (22 atoms, 3×3×3 k-mesh, 7×7×7 k-mesh for the density of states, spin-polarised): 78 to 79 s each on 16 vCPUs (AMD EPYC).", "Of these, the runs added for the analysis of the shells (methods run: r²SCAN+rVV10) used 21 vCPU-minutes.", "Of these, the runs added for the analysis of the band edges (methods run: r²SCAN+rVV10) used 21 vCPU-minutes.", "A calculation may also rest on runs that weren't added for it."]}}